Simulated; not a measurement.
{"series": "A free film of antipolar orthorhombic (Pbca) ZrO2 with (210) faces, 8 layers of cations thick, at its crystal's own lattice, with both faces ended alike", "what_changes": "the ending", "about": "These values are gathered from the members' own records, and the series may have further members that aren't given here. A pair of members is compared in the methods that have both. The methods disagree on it if two put it in opposite orders, each by more than any stated margin, and it's otherwise too close to tell if one is within that margin. Signs are counted likewise. A percentage is null where the mean size is within the margin. Agreement between methods doesn't show that they're right.", "quantities": [{"quantity": "the film's gap, in eV", "methods_and_checks": [{"for": ["bare"], "about": "Single points, in VASP unless another code is named, on r²SCAN+rVV10 structures that the learned potential PET-MAD searched, at 0 K with static nuclei. One-shot HSE06 is HSE06's energy and levels on r²SCAN+rVV10's orbitals, without self-consistency. The crystals' ionisation energies in HSE06, one-shot or self-consistent, against 9 from photoemission on oxides and GaN: 7% off on average (our mark is 10%), and 3 are too large in size; the changes between them are 71% off (mark 50%), and 24 of 27 go the right way. This missed our marks. A search with twice the effort, from another seed, found a lower form, by over 0.02 J/m², in 0 of 40 bare films that keep their phase. The largest gain was 0.00 J/m², or 0% of their mean surface energy. The records give the forms so found, but a film with no such start may have missed as much. One-shot gaps are wider than self-consistent ones by 10% in TiO2, 32% in CeO2, and within 5% of them in our other compounds that had both."}, {"for": ["3 × (H2O taken up) on each face", "6 × (H2O taken up) on each face"], "about": "Single points, in VASP unless another code is named, on r²SCAN+rVV10 structures that the learned potential PET-MAD searched, at 0 K with static nuclei. One-shot HSE06 is HSE06's energy and levels on r²SCAN+rVV10's orbitals, without self-consistency. The crystals' ionisation energies in HSE06, one-shot or self-consistent, against 9 from photoemission on oxides and GaN: 7% off on average (our mark is 10%), and 3 are too large in size; the changes between them are 71% off (mark 50%), and 24 of 27 go the right way. This missed our marks. A search with twice the effort, from another seed, found a lower form, by over 0.02 J/m², in 3 of 34 films with an ending or moved ions that keep their phase. The largest gain was 0.09 J/m², or 8% of their mean surface energy. The records give the forms so found, but a film with no such start may have missed as much. With hydrogen on the faces, the levels depend on which of several nearly tied arrangements is lowest. In 33 of our first 94 watered films with several forms, those within 0.1 eV of each other differed by over 0.5 eV in the vacuum's step, and by up to 1.9 eV, or 30% of an ionisation energy. One-shot gaps are wider than self-consistent ones by 10% in TiO2, 32% in CeO2, and within 5% of them in our other compounds that had both."}], "members": [{"member": "bare", "r²SCAN+rVV10": 3.98, "one-shot HSE06": 5.18}, {"member": "3 × (H2O taken up) on each face", "r²SCAN+rVV10": 4.1, "one-shot HSE06": 5.33}, {"member": "6 × (H2O taken up) on each face", "r²SCAN+rVV10": 4.42, "one-shot HSE06": 5.64}], "agreement": {"margin": 0.05, "one-shot HSE06 against r²SCAN+rVV10": {"on_each_member's_sign": {"agree": 3, "disagree": 0}, "on_each_pair's_order": {"agree": 3, "disagree": 0}, "mean_difference": 1.22, "mean_absolute_difference_as_percent_of_the_mean_size": 29.2, "mean_absolute_difference_in_changes_between_members_as_percent_of_their_mean_size": 6.8}}}, {"quantity": "the crystal's ionisation energy through the film's faces, as their mean, in eV", "methods_and_checks": [{"for": ["bare"], "about": "Single points, in VASP unless another code is named, on r²SCAN+rVV10 structures that the learned potential PET-MAD searched, at 0 K with static nuclei. One-shot HSE06 is HSE06's energy and levels on r²SCAN+rVV10's orbitals, without self-consistency. The crystals' ionisation energies in HSE06, one-shot or self-consistent, against 9 from photoemission on oxides and GaN: 7% off on average (our mark is 10%), and 3 are too large in size; the changes between them are 71% off (mark 50%), and 24 of 27 go the right way. This missed our marks. A search with twice the effort, from another seed, found a lower form, by over 0.02 J/m², in 0 of 40 bare films that keep their phase. The largest gain was 0.00 J/m², or 0% of their mean surface energy. The records give the forms so found, but a film with no such start may have missed as much. One-shot gaps are wider than self-consistent ones by 10% in TiO2, 32% in CeO2, and within 5% of them in our other compounds that had both."}, {"for": ["3 × (H2O taken up) on each face", "6 × (H2O taken up) on each face"], "about": "Single points, in VASP unless another code is named, on r²SCAN+rVV10 structures that the learned potential PET-MAD searched, at 0 K with static nuclei. One-shot HSE06 is HSE06's energy and levels on r²SCAN+rVV10's orbitals, without self-consistency. The crystals' ionisation energies in HSE06, one-shot or self-consistent, against 9 from photoemission on oxides and GaN: 7% off on average (our mark is 10%), and 3 are too large in size; the changes between them are 71% off (mark 50%), and 24 of 27 go the right way. This missed our marks. A search with twice the effort, from another seed, found a lower form, by over 0.02 J/m², in 3 of 34 films with an ending or moved ions that keep their phase. The largest gain was 0.09 J/m², or 8% of their mean surface energy. The records give the forms so found, but a film with no such start may have missed as much. With hydrogen on the faces, the levels depend on which of several nearly tied arrangements is lowest. In 33 of our first 94 watered films with several forms, those within 0.1 eV of each other differed by over 0.5 eV in the vacuum's step, and by up to 1.9 eV, or 30% of an ionisation energy. One-shot gaps are wider than self-consistent ones by 10% in TiO2, 32% in CeO2, and within 5% of them in our other compounds that had both."}], "members": [{"member": "bare", "r²SCAN+rVV10": 6.26, "one-shot HSE06": 7.01}, {"member": "3 × (H2O taken up) on each face", "r²SCAN+rVV10": 6.61, "one-shot HSE06": 7.36}, {"member": "6 × (H2O taken up) on each face", "r²SCAN+rVV10": 6.42, "one-shot HSE06": 7.17}], "agreement": {"margin": 0.05, "one-shot HSE06 against r²SCAN+rVV10": {"on_each_member's_sign": {"agree": 3, "disagree": 0}, "on_each_pair's_order": {"agree": 3, "disagree": 0}, "mean_difference": 0.75, "mean_absolute_difference_as_percent_of_the_mean_size": 11.7, "mean_absolute_difference_in_changes_between_members_as_percent_of_their_mean_size": 0.0}}}, {"quantity": "the mean surface stress, in N/m", "methods_and_checks": [{"for": ["bare"], "about": "Single points, in VASP unless another code is named, on r²SCAN+rVV10 structures that the learned potential PET-MAD searched, at 0 K with static nuclei. One-shot HSE06 is HSE06's energy and levels on r²SCAN+rVV10's orbitals, without self-consistency. It hasn't been checked against measurements. A search with twice the effort, from another seed, found a lower form, by over 0.02 J/m², in 0 of 40 bare films that keep their phase. The largest gain was 0.00 J/m², or 0% of their mean surface energy. The records give the forms so found, but a film with no such start may have missed as much."}, {"for": ["3 × (H2O taken up) on each face", "6 × (H2O taken up) on each face"], "about": "Single points, in VASP unless another code is named, on r²SCAN+rVV10 structures that the learned potential PET-MAD searched, at 0 K with static nuclei. One-shot HSE06 is HSE06's energy and levels on r²SCAN+rVV10's orbitals, without self-consistency. It hasn't been checked against measurements. A search with twice the effort, from another seed, found a lower form, by over 0.02 J/m², in 3 of 34 films with an ending or moved ions that keep their phase. The largest gain was 0.09 J/m², or 8% of their mean surface energy. The records give the forms so found, but a film with no such start may have missed as much."}], "members": [{"member": "bare", "r²SCAN+rVV10": -1.01}, {"member": "3 × (H2O taken up) on each face", "r²SCAN+rVV10": -0.31}, {"member": "6 × (H2O taken up) on each face", "r²SCAN+rVV10": -0.01}]}, {"quantity": "the mean surface energy of its two faces, against free H2O at 0 K, in J/m²", "methods_and_checks": ["Single points, in VASP unless another code is named, on r²SCAN+rVV10 structures that the learned potential PET-MAD searched, at 0 K with static nuclei. One-shot HSE06 is HSE06's energy and levels on r²SCAN+rVV10's orbitals, without self-consistency. r²SCAN+rVV10's adsorption energies of water, with no vibrations, against 10 heats measured on oxides' powders: 39% off on average (our mark is 25%), and 10 are too large in size; the changes between them are 59% off (mark 50%), and 26 of 33 go the right way. This missed our marks. r²SCAN+rVV10's adsorption energies of water and ammonia, with no vibrations, against 6 from thermal desorption off single faces of TiO2 and MgO: 24% off on average (our mark is 25%), and 5 are too large in size; the changes between them are 40% off (mark 50%), and 6 of 6 go the right way. This met our marks. r²SCAN+rVV10's surface energies with water, against 7 measured on powders: 62% off on average (our mark is 25%), and 0 are too large in size; the changes between them are 92% off (mark 50%), and 13 of 17 go the right way. This missed our marks. A search with twice the effort, from another seed, found a lower form, by over 0.02 J/m², in 3 of 34 films with an ending or moved ions that keep their phase. The largest gain was 0.09 J/m², or 8% of their mean surface energy. The records give the forms so found, but a film with no such start may have missed as much."], "members": [{"member": "3 × (H2O taken up) on each face", "r²SCAN+rVV10": 0.629, "r²SCAN": 0.472, "PBEsol": 0.437, "LDA": 0.434, "one-shot HSE06": 0.43}, {"member": "6 × (H2O taken up) on each face", "r²SCAN+rVV10": -0.286, "r²SCAN": -0.334, "PBEsol": -0.384, "LDA": -0.686, "one-shot HSE06": -0.225}], "agreement": {"margin": 0.02, "all methods": {"on_each_member's_sign": {"agree": 2, "disagree": 0}, "on_each_pair's_order": {"agree": 1, "disagree": 0}}, "r²SCAN against r²SCAN+rVV10": {"on_each_member's_sign": {"agree": 2, "disagree": 0}, "on_each_pair's_order": {"agree": 1, "disagree": 0}, "mean_difference": -0.103, "mean_absolute_difference_as_percent_of_the_mean_size": 22.4, "mean_absolute_difference_in_changes_between_members_as_percent_of_their_mean_size": 11.9}, "PBEsol against r²SCAN+rVV10": {"on_each_member's_sign": {"agree": 2, "disagree": 0}, "on_each_pair's_order": {"agree": 1, "disagree": 0}, "mean_difference": -0.145, "mean_absolute_difference_as_percent_of_the_mean_size": 31.7, "mean_absolute_difference_in_changes_between_members_as_percent_of_their_mean_size": 10.3}, "LDA against r²SCAN+rVV10": {"on_each_member's_sign": {"agree": 2, "disagree": 0}, "on_each_pair's_order": {"agree": 1, "disagree": 0}, "mean_difference": -0.298, "mean_absolute_difference_as_percent_of_the_mean_size": 65.0, "mean_absolute_difference_in_changes_between_members_as_percent_of_their_mean_size": 22.4}, "one-shot HSE06 against r²SCAN+rVV10": {"on_each_member's_sign": {"agree": 2, "disagree": 0}, "on_each_pair's_order": {"agree": 1, "disagree": 0}, "mean_difference": -0.069, "mean_absolute_difference_as_percent_of_the_mean_size": 28.4, "mean_absolute_difference_in_changes_between_members_as_percent_of_their_mean_size": 28.4}}}, {"quantity": "the film's energy over the compound's usual crystal, against free H2O at 0 K, in meV per cation", "methods_and_checks": ["Single points, in VASP unless another code is named, on r²SCAN+rVV10 structures that the learned potential PET-MAD searched, at 0 K with static nuclei. One-shot HSE06 is HSE06's energy and levels on r²SCAN+rVV10's orbitals, without self-consistency. r²SCAN+rVV10's adsorption energies of water, with no vibrations, against 10 heats measured on oxides' powders: 39% off on average (our mark is 25%), and 10 are too large in size; the changes between them are 59% off (mark 50%), and 26 of 33 go the right way. This missed our marks. r²SCAN+rVV10's adsorption energies of water and ammonia, with no vibrations, against 6 from thermal desorption off single faces of TiO2 and MgO: 24% off on average (our mark is 25%), and 5 are too large in size; the changes between them are 40% off (mark 50%), and 6 of 6 go the right way. This met our marks. r²SCAN+rVV10's surface energies with water, against 7 measured on powders: 62% off on average (our mark is 25%), and 0 are too large in size; the changes between them are 92% off (mark 50%), and 13 of 17 go the right way. This missed our marks. A search with twice the effort, from another seed, found a lower form, by over 0.02 J/m², in 3 of 34 films with an ending or moved ions that keep their phase. The largest gain was 0.09 J/m², or 8% of their mean surface energy. The records give the forms so found, but a film with no such start may have missed as much."], "members": [{"member": "3 × (H2O taken up) on each face", "r²SCAN+rVV10": 202.9, "r²SCAN": 176.2, "PBEsol": 167.4, "LDA": 151.7, "one-shot HSE06": 178.9}, {"member": "6 × (H2O taken up) on each face", "r²SCAN+rVV10": -61.7, "r²SCAN": -56.6, "PBEsol": -70.0, "LDA": -171.8, "one-shot HSE06": -10.5}], "agreement": {"margin": 3.0, "all methods": {"on_each_member's_sign": {"agree": 2, "disagree": 0}, "on_each_pair's_order": {"agree": 1, "disagree": 0}}, "r²SCAN against r²SCAN+rVV10": {"on_each_member's_sign": {"agree": 2, "disagree": 0}, "on_each_pair's_order": {"agree": 1, "disagree": 0}, "mean_difference": -10.8, "mean_absolute_difference_as_percent_of_the_mean_size": 12.0, "mean_absolute_difference_in_changes_between_members_as_percent_of_their_mean_size": 12.0}, "PBEsol against r²SCAN+rVV10": {"on_each_member's_sign": {"agree": 2, "disagree": 0}, "on_each_pair's_order": {"agree": 1, "disagree": 0}, "mean_difference": -21.9, "mean_absolute_difference_as_percent_of_the_mean_size": 16.6, "mean_absolute_difference_in_changes_between_members_as_percent_of_their_mean_size": 10.3}, "LDA against r²SCAN+rVV10": {"on_each_member's_sign": {"agree": 2, "disagree": 0}, "on_each_pair's_order": {"agree": 1, "disagree": 0}, "mean_difference": -80.7, "mean_absolute_difference_as_percent_of_the_mean_size": 61.0, "mean_absolute_difference_in_changes_between_members_as_percent_of_their_mean_size": 22.3}, "one-shot HSE06 against r²SCAN+rVV10": {"on_each_member's_sign": {"agree": 2, "disagree": 0}, "on_each_pair's_order": {"agree": 1, "disagree": 0}, "mean_difference": 13.6, "mean_absolute_difference_as_percent_of_the_mean_size": 28.4, "mean_absolute_difference_in_changes_between_members_as_percent_of_their_mean_size": 28.4}}}, {"quantity": "the energy of the change from the bare film, against free H2O at 0 K, in eV for each (H2O taken up)", "methods_and_checks": ["Single points, in VASP unless another code is named, on r²SCAN+rVV10 structures that the learned potential PET-MAD searched, at 0 K with static nuclei. One-shot HSE06 is HSE06's energy and levels on r²SCAN+rVV10's orbitals, without self-consistency. r²SCAN+rVV10's adsorption energies of water, with no vibrations, against 10 heats measured on oxides' powders: 39% off on average (our mark is 25%), and 10 are too large in size; the changes between them are 59% off (mark 50%), and 26 of 33 go the right way. This missed our marks. r²SCAN+rVV10's adsorption energies of water and ammonia, with no vibrations, against 6 from thermal desorption off single faces of TiO2 and MgO: 24% off on average (our mark is 25%), and 5 are too large in size; the changes between them are 40% off (mark 50%), and 6 of 6 go the right way. This met our marks. r²SCAN+rVV10's surface energies with water, against 7 measured on powders: 62% off on average (our mark is 25%), and 0 are too large in size; the changes between them are 92% off (mark 50%), and 13 of 17 go the right way. This missed our marks. A search with twice the effort, from another seed, found a lower form, by over 0.02 J/m², in 3 of 34 films with an ending or moved ions that keep their phase. The largest gain was 0.09 J/m², or 8% of their mean surface energy. The records give the forms so found, but a film with no such start may have missed as much."], "members": [{"member": "3 × (H2O taken up) on each face", "r²SCAN+rVV10": -1.914, "r²SCAN": -1.791, "PBEsol": -1.643, "LDA": -1.956, "one-shot HSE06": -1.658}, {"member": "6 × (H2O taken up) on each face", "r²SCAN+rVV10": -1.663, "r²SCAN": -1.516, "PBEsol": -1.455, "LDA": -1.841, "one-shot HSE06": -1.334}], "agreement": {"margin": 0.03, "all methods": {"on_each_member's_sign": {"agree": 2, "disagree": 0}, "on_each_pair's_order": {"agree": 1, "disagree": 0}}, "r²SCAN against r²SCAN+rVV10": {"on_each_member's_sign": {"agree": 2, "disagree": 0}, "on_each_pair's_order": {"agree": 1, "disagree": 0}, "mean_difference": 0.135, "mean_absolute_difference_as_percent_of_the_mean_size": 7.5, "mean_absolute_difference_in_changes_between_members_as_percent_of_their_mean_size": 9.6}, "PBEsol against r²SCAN+rVV10": {"on_each_member's_sign": {"agree": 2, "disagree": 0}, "on_each_pair's_order": {"agree": 1, "disagree": 0}, "mean_difference": 0.239, "mean_absolute_difference_as_percent_of_the_mean_size": 13.4, "mean_absolute_difference_in_changes_between_members_as_percent_of_their_mean_size": 25.1}, "LDA against r²SCAN+rVV10": {"on_each_member's_sign": {"agree": 2, "disagree": 0}, "on_each_pair's_order": {"agree": 1, "disagree": 0}, "mean_difference": -0.11, "mean_absolute_difference_as_percent_of_the_mean_size": 6.2, "mean_absolute_difference_in_changes_between_members_as_percent_of_their_mean_size": 54.2}, "one-shot HSE06 against r²SCAN+rVV10": {"on_each_member's_sign": {"agree": 2, "disagree": 0}, "on_each_pair's_order": {"agree": 1, "disagree": 0}, "mean_difference": 0.292, "mean_absolute_difference_as_percent_of_the_mean_size": 16.4, "mean_absolute_difference_in_changes_between_members_as_percent_of_their_mean_size": 29.1}}}]}